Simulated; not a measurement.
{"formula": "ZnFeNpO6", "space_group": "P-31c", "property": "magnetic ground state among collinear orders", "method": {"name": "r²SCAN+U (U = 2.5 eV on Fe)", "program": "dft", "known_error": "On oxides and halides with a U in our tests, it told rightly whether a magnet has a net moment or is an antiferromagnet in 158 of 184, missed measured ordered moments by 0.3 μB on average, and gave an order to 10 of 11 that really have none."}, "notes": ["The moments are spins alone, and a site's is that within a sphere whose radius is about 0.4 of its atom's shortest bond.", "The values with spin–orbit coupling rest on a further run, with no atom moved and the spins started along c. All the others leave it out.", "In our tests on oxides, the gap in r²SCAN with a U missed measured ones by 0.5 eV on average, and was about as often too wide as too narrow.", "With spin–orbit coupling a gap in r²SCAN+U is usually too narrow, so it needn't be nearer the real one than the gap without."], "caution": "Some of these results are doubtful; see the notes after them.", "structure": {"cell": {"a": 5.164, "c": 8.951}, "sites": [["Zn", "2c", "1/3", "2/3", 0.25], ["Fe", "2b", 0, 0, 0], ["Np", "2d", "2/3", "1/3", 0.25], ["O", "12i", 0.0114, 0.3338, 0.627]], "relaxed_in": "r²SCAN+U (U = 2.5 eV on Fe)", "starting_structure": "a calculated one from the Alexandria database"}, "values": {"magnetic_order": "antiferromagnetic", "kind_of_order_is_decided_in_this_method": true, "net_moment_μB_per_formula_unit": 0.0, "site_moments_μB": {"Fe": [4.02, -4.02], "O": [0.06, -0.06]}, "with_spin_orbit": {"sizes_of_spin_moments_μB": {"Fe": 4.01}}, "without_it_on_the_same_k_points": {"sizes_of_spin_moments_μB": {"Fe": 4.02}}, "list_of_orders": [{"order": "the ground state's order (spins opposed in all of the Fe–Fe pairs at 4.48 Å and 2/3 at 5.16 Å)", "energy_meV_per_magnetic_atom": -11.1}, {"order": "spins opposed in half of the Fe–Fe pairs at 4.48 Å and 2/3 at 5.16 Å", "energy_meV_per_magnetic_atom": -6.6}, {"order": "spins opposed in all of the Fe–Fe pairs at 4.48 Å and none at 5.16 Å", "energy_meV_per_magnetic_atom": -3.6}, {"order": "spins opposed in none of the Fe–Fe pairs at 4.48 Å and 2/3 at 5.16 Å", "energy_meV_per_magnetic_atom": -2.0}, {"order": "parallel spins", "energy_meV_per_magnetic_atom": 0}]}, "ground_state": {"method": "r²SCAN+U", "program": "dft", "energy_above_hull_meV_per_atom": 128}, "notes_on_the_results": {"notes": ["By their coarse meshes of k-points, the list's energies can be several meV off.", "Spins are opposed in all of the Fe–Fe pairs at 4.48 Å and in 2/3 at 5.16 Å. The spins form alternating (102) layers, 3.2 Å apart.", "This is the lowest state found from eight collinear starts. The list's distances and energies, per Fe, are from rougher runs with fewer k-points, on the structure relaxed from parallel spins. With the full k-points, and relaxed only where that promised a gain, this state lies 11.1 meV per Fe below parallel spins. Relaxing this order promised next to no gain, so its structure is the one to which the parallel start relaxed. The list leaves out further states, from −1.8 up.", "The ground state's band edges weren't searched for again with spin–orbit coupling, so its gap with that may be too wide."]}}